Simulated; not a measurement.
{"formula": "SrCeCuSeS2", "space_group": "Cmcm", "property": "magnetic ground state among collinear orders", "method": {"name": "r²SCAN", "program": "dft", "known_error": "On compounds of Ce, Yb and the actinides in our tests, it told rightly whether a magnet has a net moment or is an antiferromagnet in 29 of 41, and gave moments to 30 of 43 that have no magnetic order. Its competing phases and elements may have used any of our builds. Put on one zero, their energies agreed within 0.13 meV per atom in nine of ten, but about one magnetic run in fifty ended in another state."}, "notes": ["The moments are spins alone, and a site's is that within a sphere whose radius is about 0.4 of its atom's shortest bond.", "r²SCAN leaves the 4f electron of trivalent Ce at the Fermi level, which can make an insulator a metal. A partly filled 4f shell has several states in r²SCAN, and a calculation can end in one that is up to 0.1 eV per atom above the lowest.", "Beside the open 4f shell of trivalent Ce, Eu or Yb, the gap in r²SCAN usually opens at the 4f levels, and was 4 to 8 times too narrow in our tests on five oxides.", "The moment on Ce is the spin alone, without the orbital moment, which opposes the spin and is usually larger."], "caution": "Some of these results are doubtful; see the notes after them.", "values": {"magnetic_order": "antiferromagnetic", "kind_of_order_is_decided_in_this_method": false, "net_moment_μB_per_formula_unit": 0.0, "site_moments_μB": {"Ce": [1.01, -1.01]}, "list_of_orders": [{"order": "the ground state's order (spins opposed in all of the Ce–Ce pairs at 4.07 Å and all at 5.51 Å)", "energy_meV_per_magnetic_atom": -1.3}, {"order": "spins opposed in all of the Ce–Ce pairs at 4.07 Å and half at 5.51 Å", "energy_meV_per_magnetic_atom": -1.1}, {"order": "spins opposed in half of the Ce–Ce pairs at 4.07 Å and half at 5.51 Å", "energy_meV_per_magnetic_atom": -0.9}, {"order": "spins opposed in all of the Ce–Ce pairs at 4.07 Å and none at 5.51 Å", "energy_meV_per_magnetic_atom": -0.8}, {"order": "parallel spins", "energy_meV_per_magnetic_atom": 0}]}, "structure": {"cell": {"a": 4.073, "b": 13.252, "c": 11.028}, "sites": [["Sr", "4c", 0, 0.2379, 0.25], ["Ce", "4a", 0, 0, 0], ["Cu", "4c", 0, 0.527, 0.25], ["Se", "4c", 0, 0.9157, 0.25], ["S", "8f", 0, 0.3664, 0.5836]], "relaxed_in": "r²SCAN", "starting_structure": "a calculated one from the Open Quantum Materials Database"}, "ground_state": {"method": "r²SCAN", "program": "dft", "energy_above_hull_meV_per_atom": 14}, "notes_on_the_results": {"notes": ["By their coarse meshes of k-points, the list's energies can be several meV off.", "The magnetic order is undecided, since the states that were compared may fill their orbitals differently. The values are for the one that ends lowest. Spins are opposed in all of the Ce–Ce pairs at 4.07 Å and in all at 5.51 Å. The spins form alternating (112) layers, 3.2 Å apart.", "This is the lowest state found from 11 collinear starts. The list's distances and energies, per Ce, are from rougher runs with fewer k-points, on the structure relaxed from parallel spins. With the full k-points, and relaxed only where that promised a gain, this state lies 86 meV per Ce below parallel spins. Relaxing this order promised next to no gain, so its structure is the one to which the parallel start relaxed. The list leaves out further states, from −0.1 up.", "In our runs on such 4f spins, the parallel order and the best opposed one mostly lie within a few meV, so a difference this large probably comes from another filling of the 4f orbitals. So the order is in doubt."]}}